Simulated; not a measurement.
{"formula": "MgF2", "space_group": "P4_2/mnm", "property": "lattice thermal conductivity", "of": {"temperature_K": 600}, "method": {"name": "the phonons' Boltzmann equation with three-phonon, four-phonon and isotope scattering, and wave-like tunnelling between branches, on forces from r²SCAN", "program": "The DFT code, phono3py 4.13 and FourPhonon 1.3, with our own scripts for the force constants", "known_error": "In our test of r²SCAN near 300 K on 44 crystals that are bonded in three dimensions, it lay typically 13% above single crystals' measured values and 50% above polycrystals', and one in ten was off by a factor of 2."}, "notes": ["The conductivity is a mean over directions, for the perfect lattice as it is at 0 K, whether or not that survives to this temperature.", "The force constants were fitted to the forces in 108 randomly displaced supercells, with Born charges found by perturbation theory with r²SCAN.", "The strongest bonds set the cubic forces' share, which says little of a loosely held atom.", "The carriers' medians are weighted by the heat that each mode carries, and that of the free path needn't be the product of the other two. These medians follow whichever modes still carry the heat, so more scattering can raise them.", "Branches are counted from the lowest at each wavevector.", "The phonons' mesh has 2,057 wavevectors, and a listed mode's share of the heat is that of all its equivalent wavevectors together. The modes nearest Γ also stand for the longer waves that the mesh misses, so their shares, and those of the lowest frequencies, depend on the mesh. The four-phonon rates are sampled at random, so the lifetime and share of a mode that is scattered mostly that way can be far off.", "Tunnelling between branches is in the conductivity, and is left out of the shares of the heat and of the medians. Tunnelling isn't calculated again for any figure in grains, with one isotope or without four-phonon scattering.", "The grains' walls are taken to scatter every phonon.", "Wavevectors q are in the reciprocal axes of the conventional cell.", "The remaining notes are on the crystal's structure and ground state.", "The gap of a halide in r²SCAN is typically 25 to 35% too narrow, by our tests."], "structure": {"cell": {"a": 4.622, "c": 3.046}, "sites": [["Mg", "2a", 0, 0, 0], ["F", "4f", 0.303, 0.303, 0]], "relaxed_in": "r²SCAN", "starting_structure": "a calculated one from the Materials Project"}, "values": {"conductivity_W_per_m_K": 10, "conductivity_by_axis_W_per_m_K": {"a": 8.4, "b": 8.4, "c": 13}, "isotopically_pure_conductivity_W_per_m_K": 10, "conductivity_in_100_nm_grains_W_per_m_K": 8.9, "lattice_thermal_diffusivity_mm2_per_s": 2.8, "isochoric_heat_capacity_MJ_per_m3_K": 3.6, "heat_carriers": {"median_free_path_nm": 5.9, "median_speed_km_per_s": 3.9, "median_lifetime_ps": 1.6, "percent_of_heat_capacity_that_carries_half_the_heat": 6.4}, "frequency_below_which_heat_is_carried_cm-1": {"50%": 162, "90%": 342}, "percent_of_heat_by_frequency_cm-1": {"0 to 50": 9, "50 to 100": 17, "100 to 150": 19, "150 to 200": 16, "200 to 250": 14, "250 to 300": 10, "300 to 350": 5, "350 to 400": 4, "over 400": 5}, "percent_of_heat_by_branch": {"1": 23, "2": 15, "3": 11, "4": 12, "5": 7, "6": 5, "7 to 18": 27}, "modes_that_carry_the_most_heat": [{"branch": 3, "at": "q = (1/11, 0, 1/17)", "equivalent_wavevectors": 8, "frequency_cm-1": 69, "speed_km_per_s": 7.5, "lifetime_ps": 7.0, "percent_of_heat": 1.6}, {"branch": 3, "at": "q = (1/11, 0, 0)", "equivalent_wavevectors": 4, "frequency_cm-1": 44, "speed_km_per_s": 6.6, "lifetime_ps": 14, "percent_of_heat": 1.4}, {"branch": 1, "at": "q = (1/11, 0, 0)", "equivalent_wavevectors": 4, "frequency_cm-1": 28, "speed_km_per_s": 4.2, "lifetime_ps": 33, "percent_of_heat": 1.4}, {"branch": 1, "at": "q = (1/11, 0, 1/17)", "equivalent_wavevectors": 8, "frequency_cm-1": 37, "speed_km_per_s": 4.0, "lifetime_ps": 15, "percent_of_heat": 1.0}, {"branch": 3, "at": "q = (0, 0, 1/17)", "equivalent_wavevectors": 2, "frequency_cm-1": 52, "speed_km_per_s": 8.0, "lifetime_ps": 13, "percent_of_heat": 1.0}, {"branch": 1, "at": "q = (1/11, 1/11, 0)", "equivalent_wavevectors": 4, "frequency_cm-1": 25, "speed_km_per_s": 2.8, "lifetime_ps": 59, "percent_of_heat": 1.0}, {"branch": 1, "at": "q = (1/11, 1/11, 1/17)", "equivalent_wavevectors": 8, "frequency_cm-1": 37, "speed_km_per_s": 3.6, "lifetime_ps": 17, "percent_of_heat": 0.9}, {"branch": 1, "at": "q = (2/11, 1/11, 1/17)", "equivalent_wavevectors": 16, "frequency_cm-1": 57, "speed_km_per_s": 4.4, "lifetime_ps": 7.0, "percent_of_heat": 0.9}], "heat_capacity_weighted_anharmonic_linewidth_percent_of_frequency": 3.0, "cubic_forces_at_classical_thermal_displacements_percent_of_harmonic": 25, "four_phonon_percent_of_heat_carrying_phonons_scattering": 16, "tunnelling_percent_of_conductivity": 6}, "ground_state": {"method": "r²SCAN", "program": "dft", "energy_above_hull_meV_per_atom": 0, "magnetic_order": "none"}, "notes_on_the_results": {"notes": ["The conductivity would be 20% higher without four-phonon scattering, and 2% lower in the relaxation-time approximation.", "Our own correction for the longest sound waves, which phono3py's mesh samples poorly, gives 5% of the conductivity.", "A separate calculation of its harmonic spectrum, by frozen waves, found no imaginary mode at its own wavevectors.", "The remaining notes are on the crystal's structure and ground state.", "The crystal's relaxation began in space group Pnnm with 6 atoms in the primitive cell, and ended within 0.03 Å of the higher symmetry of space group P4_2/mnm."]}, "run_times": {"this_property": ["Drawing of randomly displaced supercells: 1 s on 4 vCPUs (AMD EPYC).", "r²SCAN single point, 112 runs: from 4 s (18 atoms, 12 k-points) to 17 s (30 atoms, 3×3×3 k-mesh) on 4 vCPUs (AMD EPYC), summing to 15 min.", "r²SCAN DFPT permittivity and Born charges with their ground state (6 atoms, 128 k-points, 128-point k-mesh for the density and further k-points of its own for the field's response): 8 s on 4 vCPUs (AMD EPYC).", "phono3py and FourPhonon, phonon Boltzmann transport with three-phonon scattering and randomly sampled four-phonon processes, after a fit of force constants to given forces (6 atoms, 2,057 three-phonon q-points): 4.0 min on 16 vCPUs (Intel Xeon).", "Together these used 2.1 vCPU-hours."]}}